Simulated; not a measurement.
{"formula": "TlRu2O8", "space_group": "C2/m", "property": "electric field gradients and quadrupole couplings", "method": {"name": "r²SCAN", "program": "dft", "known_error": "In our tests on 74 crystals, none a known magnet or with a U, 83 quadrupole couplings lay typically 10% from the measured ones, but small ones can be far off, and in four salts with nearly degenerate d orbitals Fe's Mössbauer splittings were mostly 1.6 to 3 times too large."}, "notes": ["The gradients are for atoms at rest. Vzz is the tensor's principal value of largest size. A coupling is the size of eQVzz/h, for the isotope's tabulated quadrupole moment Q (Stone, IAEA, INDC(NDS)-0833, 2021). A site's number counts its element's sites in the structure's order.", "Spin–orbit coupling is left out, which can move the gradients at and beside Tl. In our tests it moved some heavy elements' by next to nothing, and Bi's in Bi₂Se₃ by over half.", "We haven't compared a gradient at Tl with measurement, so the known error doesn't cover it.", "The gradients are those of the magnetic state, whose order, uneven filling of the orbitals or slight distortion can give a site a gradient or an asymmetry that the structure's symmetry forbids. Where it makes a site's atoms differ, the largest is given. An NQR line leaves out the hyperfine field of that order, which would split it.", "The remaining notes are on the crystal's structure and ground state.", "Without a U, r²SCAN can turn an insulating oxide or halide with moments into a metal.", "r²SCAN can give a metal moments that are too large, or that the real one lacks, and can choose the wrong order."], "caution": "Some of these results are doubtful; see the notes after them.", "structure": {"cell": {"a": 10.647, "b": 5.481, "c": 6.874, "beta": 110.98}, "sites": [["Tl", "2a", 0, 0, 0], ["Ru", "4i", 0.213, 0, 0.6971], ["O", "4i", 0.1619, 0, 0.4307], ["O", "4i", 0.3839, 0, 0.8069], ["O", "8j", 0.1489, 0.2456, 0.782]], "relaxed_in": "r²SCAN", "starting_structure": "a calculated one from the Alexandria database"}, "values": {"sites": {"Tl": {"Vzz_1e21_V_per_m2": 6.51, "asymmetry": 0.38}, "Ru": {"Vzz_1e21_V_per_m2": -2.77, "asymmetry": 0.66, "isotope": "101Ru", "quadrupole_coupling_size_MHz": 30.8, "highest_NQR_line_MHz": 8.62}, "O1": {"Vzz_1e21_V_per_m2": 7.13, "asymmetry": 0.04, "Vzz_axis": "towards a neighbouring Ru", "isotope": "17O", "quadrupole_coupling_size_MHz": 4.41, "highest_NQR_line_MHz": 1.32}, "O2": {"Vzz_1e21_V_per_m2": 6.05, "asymmetry": 0.12, "Vzz_axis": "towards a neighbouring Ru", "isotope": "17O", "quadrupole_coupling_size_MHz": 3.75, "highest_NQR_line_MHz": 1.12}, "O3": {"Vzz_1e21_V_per_m2": 6.09, "asymmetry": 0.34, "Vzz_axis": "towards a neighbouring Ru", "isotope": "17O", "quadrupole_coupling_size_MHz": 3.77, "highest_NQR_line_MHz": 1.11}}}, "ground_state": {"method": "r²SCAN", "program": "dft", "energy_above_hull_meV_per_atom": 92, "magnetic_order": "ferromagnetic"}, "notes_on_the_results": {"notes": ["By Löwdin's projections, O1's p orbital along the axis of Vzz holds 1.42 electrons, and the two across it 1.62 each on average; O2's p orbital along the axis of Vzz holds 1.41 electrons, and the two across it 1.59 each on average; O3's p orbital along the axis of Vzz holds 1.41 electrons, and the two across it 1.59 each on average. These counts move charge from anions to cations, so they compare only between sites with like neighbours, and to about 0.03 electron. In our tests such counts followed large changes of a gradient, but not always those of about 10%.", "At Tl and Ru, a coarser mesh of k-points may change the gradient by up to a quarter, or by 0.04 × 10²¹ V/m² where it is small.", "The remaining notes are on the crystal's structure and ground state.", "The ground state's Fermi level lies about 0.3 eV above a gap of about 1.8 eV, with 1 electron between them for every 11 atoms."]}, "run_times": {"this_property": ["r²SCAN single point with electric field gradients, 2 runs (11 atoms, spin-polarised): 37 s (525 k-points) and 80 s (1,056 k-points) on 16 vCPUs (Intel Xeon).", "r²SCAN single point (11 atoms, 540 k-points, spin-polarised): 47 s on 16 vCPUs (Intel Xeon).", "Together these used 44 vCPU-minutes."]}}